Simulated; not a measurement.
{"formula": "Y3CoAg2", "space_group": "Cmmm", "property": "Bader charges", "method": {"name": "r²SCAN, with Bader's analysis of the density", "program": "our DFT code", "known_error": "In our tests on over 100 crystals, our DFT code's and VASP's mean charges of an element differed by 0.01 e in the median, and by about 0.3 e at most, in perchlorates, where our DFT code's match a calculation with all the electrons."}, "notes": ["Sites are numbered by element in the order of the structure's list, and are given only where an element's atoms differ by 0.05 e or more.", "A Bader charge is not an oxidation state: in a salt it's usually smaller, and in an alloy it also counts how the atoms share the space.", "Our own script averages the atoms' charges, and gives any maximum of the density on a bond between two like atoms of a non-metal or metalloid to those atoms.", "Electrons between the atoms, as in an electride, count as an atom's unless the density has a maximum there.", "The remaining notes are on the crystal's structure and ground state.", "r²SCAN puts the magnetic metals Cr, Fe and Co too low in energy beside many of their compounds, so one that has been made can seem unstable, most of all where that element is among its competing phases.", "r²SCAN can give a metal moments that are too large, or that the real one lacks, and can choose the wrong order."], "structure": {"cell": {"a": 5.009, "b": 15.012, "c": 7.174}, "sites": [["Y", "4k", 0, 0, 0.2391], ["Y", "8n", 0, 0.3284, 0.2344], ["Co", "4i", 0, 0.1662, 0], ["Ag", "2b", 0.5, 0, 0], ["Ag", "2c", 0.5, 0, 0.5], ["Ag", "4j", 0, 0.1643, 0.5]], "relaxed_in": "r²SCAN", "starting_structure": "a guess, made by putting other elements into a known structure and scaling its cell"}, "values": {"mean_charges_e": {"Y": 1.53, "Co": -1.57, "Ag": -1.51}, "charges_of_unlike_sites_e": {"Ag1": -1.64, "Ag2": -1.41, "Ag3": -1.49}, "mean_basin_volumes_Å3": {"Y": 16.8, "Co": 25.7, "Ag": 29.3}}, "ground_state": {"method": "r²SCAN", "program": "our DFT code", "energy_above_hull_meV_per_atom": 14, "magnetic_order": "antiferromagnetic"}, "run_times": {"this_property": ["Our DFT code, r²SCAN single point with Bader charges (24 atoms, 160 k-points, spin-polarised): 1.9 min on 16 vCPUs (AMD EPYC)."]}}